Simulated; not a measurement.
{"formula": "RhSnS4", "space_group": "P2/m", "property": "one free layer's structure and bands, and the energy to peel it off the crystal", "method": {"name": "r²SCAN+rVV10", "program": "dft", "known_error": "Layers with moments or a Hubbard U are all but untested against measurement, and in our tests of r²SCAN+rVV10 on others its exfoliation energies lay within the wide scatter of measurements for three crystals and 35% under the one measurement for a fourth, and of gapless layers only graphene has been compared, whose work function it put 0.3 eV too low."}, "notes": ["Energies are for each Å² that the layer has in the crystal.", "The layer's values leave out spin–orbit coupling.", "r²SCAN can give a metal moments that the real one lacks, so the layer's may be false, and so may the bands that it has with them.", "The shortest contact between the crystal's layers is S–S.", "The layer was relaxed with about 14 Å of vacuum between its images, keeping its symmetry, and wasn't tested for distortions or unstable vibrations. Its cell is converged to about 0.3% by its stress, with any steps made between relaxations in fixed cells.", "The space group and the ground state are the bulk crystal's, as are the sizes of the errors in the later notes, though their warnings about the method hold for the layer too."], "caution": "Some of these results are doubtful; see the notes after them.", "values": {"exfoliation_energy_meV_per_Å2": 27.6, "exfoliation_energy_meV_per_atom": 105, "exfoliation_energy_from_a_better_stacking_meV_per_Å2": 32.6, "layer_band_gap_eV": 0.0, "layer_states_at_fermi_level_per_eV_per_atom": 0.57, "layer_work_function_eV": 6.67, "layer_magnetic_order": "ferromagnetic", "layer_net_moment_μB_per_formula_unit": 0.73, "layer_thickness_between_outermost_nuclei_Å": 2.83, "layer_strain_when_freed_percent": {"least": -5.1, "greatest": 1.0}, "layer_spacing_in_the_crystal_Å": 5.28, "shortest_contact_between_layers_Å": 2.86}, "structure": {"free_layer": {"layer_group_in_its_standard_setting": "p2/m11", "cell": {"a": 3.487, "b": 6.257, "gamma": 90.0}, "columns": ["element", "x", "y", "height_Å", "moment_within_its_sphere_μB"], "atoms": [["Rh", 0.0, 0.0, 0.0, 0.2], ["Sn", 0.5, 0.5, 0.0, 0.0], ["S", 0.0, 0.3016, -1.417, 0.08], ["S", 0.5, 0.8459, -1.31, 0.1], ["S", 0.5, 0.1541, 1.31, 0.1], ["S", 0.0, 0.6984, 1.417, 0.08]], "relaxed_in": "r²SCAN+rVV10"}, "bulk_crystal": {"cell": {"a": 6.394, "b": 3.675, "c": 6.194, "beta": 124.27}, "sites": [["Rh", "1a", 0, 0, 0], ["Sn", "1f", 0, 0.5, 0.5], ["S", "2m", 0.2559, 0, 0.4579], ["S", "2n", 0.2372, 0.5, 0.9932]], "relaxed_in": "r²SCAN+rVV10", "starting_structure": "a calculated one from the Open Quantum Materials Database"}}, "ground_state": {"method": "r²SCAN+rVV10", "program": "dft", "energy_above_hull_meV_per_atom": 99, "magnetic_order": "none"}, "notes_on_the_results": {"notes": ["By an estimate from runs of rigid layers, the crystal would gain 5.0 meV/Å² by sliding its layers to another stacking.", "Unlike the crystal, the free layer has moments, from a start with parallel spins, which alone was tried.", "The remaining notes are on the crystal's structure and ground state.", "The crystal's relaxation moved far from the starting structure.", "Started from a learned potential's guess instead, DFT relaxes the crystal into another form, with space group P2/m and 19.07 Å³ per atom, which is 24 meV per atom lower, and which the energy above the hull doesn't count."]}, "run_times": {"this_property": ["r²SCAN+rVV10 single point, 14 runs (6 atoms): from 9 s (135 k-points, spin-polarised, cell with vacuum) to 38 s (1,755 k-points) on 16 vCPUs (Intel Xeon), summing to 4.2 min.", "r²SCAN+rVV10 single point (6 atoms, 135 k-points, cell with vacuum): 16 s on 4 vCPUs (Intel Xeon).", "r²SCAN+rVV10 relaxation in a fixed cell, 7 runs (6 atoms, 135 k-points, spin-polarised, cell with vacuum, 4 steps): 16 to 43 s each on 16 vCPUs (Intel Xeon), summing to 3.0 min.", "r²SCAN+rVV10 single point with band energies (6 atoms, 144 k-points, bands at 182 k-points, spin-polarised, cell with vacuum): 26 s on 16 vCPUs (Intel Xeon).", "Together these used 2.1 vCPU-hours."]}}